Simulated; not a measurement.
{"material": "amorphous Y₁O₁.₀₉N₀.₂₇ on 4H-SiC", "family": "amorphous insulators on GaN and silicon carbide", "design": {"channel": "4H-SiC", "host": "Y", "guest": null, "share": 0.3, "nitrogen": 0.2}, "what": "one periodic stack of partly crystallised Y₁O₁.₀₉N₀.₂₇ and 4H-SiC(0001), with two interfaces", "formula": "Y39C120H24N13O51Si120", "method": "Quenched from the melt with the learned potential PET-MAD, and partly relaxed in r²SCAN with the channel's inner planes held. The barriers use this stack's line-up, HSE06 edges for the channel, and dielectric-dependent PBE0 edges for the vibrating glass. The channel is two mirrored halves, whose backs are capped with hydrogen and face each other across a gap.", "check_against_measurements": {"summary": "Barriers for holes were compared with 18 photoemission values from three groups, mostly of simple oxides on GaN. A change of insulator within one group's values was 0.63 eV off, against 1.03 eV for predicting no change, but among the metal oxides alone it was hardly better than predicting no change. Barriers for electrons failed the same check (1.6 eV off, no better than no change), and oxynitrides, the interface's own dipole and the other properties are unchecked.", "properties": {"barrier for holes": {"bar": "missed, with an error in a change of 0.63 eV, where 0.5 was allowed and predicting no change gives 1.03", "least_change_taken_as_resolved": "0.65 eV"}}, "failed": {"barrier for electrons": "an error in a change of 1.63 eV, against a bar of 0.50 and 1.60 for predicting no change"}}, "known_limit": "Against 12 measured cases on GaN and SiC, ten of this method's conduction edges were within about 0.8 eV, as often high as low. MgO's was about 3 eV too low, and that of an oxide of Al and Ti 1.5 eV too high. So a change in the barrier for electrons between insulators was no better than predicting none.", "caveats": ["By our own rule, a cell is partly crystallised if its cations' strongest Bragg peak is over half a perfect crystal's. Glassy ones have 0.15 to 0.4 of it, and some lie between.", "The hybrid's gaps of these glasses can miss those of real films by about 2 eV either way. Silica's is 9.9 eV against a measured 8.9 (Afanas'ev and Stesmans, 2000), and MgO's barriers on GaN are 2.3 eV for holes and 0.1 for electrons, against a measured 1.2 and 2.8 (Supardan and colleagues, 2019)."], "quench_ps": 13.8, "partly_crystallised": true, "strongest_bragg_peak_of_the_cations": 0.737, "barriers_ev": {"electrons": -1.13, "holes": 1.792}, "r2scan_gap_at_one_k_point_ev": 1.838, "largest_force_left_ev_angstrom": 0.178, "structure_from_learned_potential": {"lattice_angstrom": [[9.228, 5.328, 0.0], [-9.228, 5.328, 0.0], [0.0, 0.0, 45.144]], "sites_fractional": [["Si", 0.0056, 0.5079, 0.608], ["Si", 0.1651, 0.8384, 0.6063], ["Si", 0.9957, 0.0015, 0.6064], ["Si", 0.1662, 0.3376, 0.6085], ["Si", 0.3365, 0.6742, 0.6115], ["Si", 0.3291, 0.1673, 0.6056], ["Si", 0.5014, 0.5, 0.6076], ["Si", 0.6679, 0.8381, 0.6068], ["Si", 0.4995, 0.0088, 0.6071], ["Si", 0.667, 0.3351, 0.6065], ["Si", 0.8311, 0.6675, 0.6071], ["Si", 0.8297, 0.1681, 0.6074], ["C", 0.1708, 0.6723, 0.594], ["C", 0.332, 0.0026, 0.5923], ["C", 0.1634, 0.17, 0.5932], ["C", 0.3342, 0.5047, 0.5951], ["C", 0.4999, 0.8385, 0.5946], ["C", 0.4994, 0.3339, 0.5929], ["C", 0.6655, 0.6688, 0.5934], ["C", 0.8318, 0.0034, 0.5926], ["C", 0.6667, 0.1701, 0.5926], ["C", 0.8352, 0.5026, 0.5936], ["C", 0.9969, 0.8348, 0.5928], ["C", 0.9996, 0.3368, 0.5944], ["Si", 0.1679, 0.6675, 0.5519], ["Si", 0.3332, 0.0002, 0.5509], ["Si", 0.1659, 0.1676, 0.5513], ["Si", 0.3333, 0.5012, 0.5524], ["Si", 0.4993, 0.8337, 0.5521], ["Si", 0.4999, 0.3335, 0.5512], ["Si", 0.6663, 0.667, 0.5514], ["Si", 0.8329, 0.0006, 0.5511], ["Si", 0.6667, 0.1671, 0.5511], ["Si", 0.834, 0.5004, 0.5515], ["Si", 0.9992, 0.8333, 0.5512], ["Si", 0.0, 0.334, 0.5519], ["C", 0.1667, 0.5, 0.5374], ["C", 0.3333, 0.8333, 0.5374], ["C", 0.1667, 1.0, 0.5374], ["C", 0.3333, 0.3333, 0.5374], ["C", 0.5, 0.6667, 0.5374], ["C", 0.5, 0.1667, 0.5374], ["C", 0.6667, 0.5, 0.5374], ["C", 0.8333, 0.8333, 0.5374], ["C", 0.6667, 1.0, 0.5374], ["C", 0.8333, 0.3333, 0.5374], ["C", 0.0, 0.6667, 0.5374], ["C", 0.0, 0.1667, 0.5374], ["Si", 0.1667, 0.5, 0.4955], ["Si", 0.3333, 0.8333, 0.4955], ["Si", 0.1667, 1.0, 0.4955], ["Si", 0.3333, 0.3333, 0.4955], ["Si", 0.5, 0.6667, 0.4955], ["Si", 0.5, 0.1667, 0.4955], ["Si", 0.6667, 0.5, 0.4955], ["Si", 0.8333, 0.8333, 0.4955], ["Si", 0.6667, 1.0, 0.4955], ["Si", 0.8333, 0.3333, 0.4955], ["Si", 0.0, 0.6667, 0.4955], ["Si", 0.0, 0.1667, 0.4955], ["C", 0.1667, 0.6667, 0.4815], ["C", 0.3333, 0.0, 0.4815], ["C", 0.1667, 0.1667, 0.4815], ["C", 0.3333, 0.5, 0.4815], ["C", 0.5, 0.8333, 0.4815], ["C", 0.5, 0.3333, 0.4815], ["C", 0.6667, 0.6667, 0.4815], ["C", 0.8333, 0.0, 0.4815], ["C", 0.6667, 0.1667, 0.4815], ["C", 0.8333, 0.5, 0.4815], ["C", 0.0, 0.8333, 0.4815], ["C", 0.0, 0.3333, 0.4815], ["Si", 0.1667, 0.6667, 0.4397], ["Si", 0.3333, 0.0, 0.4397], ["Si", 0.1667, 0.1667, 0.4397], ["Si", 0.3333, 0.5, 0.4397], ["Si", 0.5, 0.8333, 0.4397], ["Si", 0.5, 0.3333, 0.4397], ["Si", 0.6667, 0.6667, 0.4397], ["Si", 0.8333, 0.0, 0.4397], ["Si", 0.6667, 0.1667, 0.4397], ["Si", 0.8333, 0.5, 0.4397], ["Si", 0.0, 0.8333, 0.4397], ["Si", 0.0, 0.3333, 0.4397], ["C", 1.0, 0.5, 0.4259], ["C", 0.1667, 0.8333, 0.4259], ["C", 0.0, 0.0, 0.4259], ["C", 0.1667, 0.3333, 0.4259], ["C", 0.3333, 0.6667, 0.4259], ["C", 0.3333, 0.1667, 0.4259], ["C", 0.5, 0.5, 0.4259], ["C", 0.6667, 0.8333, 0.4259], ["C", 0.5, 1.0, 0.4259], ["C", 0.6667, 0.3333, 0.4259], ["C", 0.8333, 0.6667, 0.4259], ["C", 0.8333, 0.1667, 0.4259], ["Si", 1.0, 0.5, 0.3839], ["Si", 0.1667, 0.8333, 0.3839], ["Si", 0.0, 0.0, 0.3839], ["Si", 0.1667, 0.3333, 0.3839], ["Si", 0.3333, 0.6667, 0.3839], ["Si", 0.3333, 0.1667, 0.3839], ["Si", 0.5, 0.5, 0.3839], ["Si", 0.6667, 0.8333, 0.3839], ["Si", 0.5, 1.0, 0.3839], ["Si", 0.6667, 0.3333, 0.3839], ["Si", 0.8333, 0.6667, 0.3839], ["Si", 0.8333, 0.1667, 0.3839], ["C", 0.1667, 0.6667, 0.37], ["C", 0.3333, 0.0, 0.37], ["C", 0.1667, 0.1667, 0.37], ["C", 0.3333, 0.5, 0.37], ["C", 0.5, 0.8333, 0.37], ["C", 0.5, 0.3333, 0.37], ["C", 0.6667, 0.6667, 0.37], ["C", 0.8333, 0.0, 0.37], ["C", 0.6667, 0.1667, 0.37], ["C", 0.8333, 0.5, 0.37], ["C", 0.0, 0.8333, 0.37], ["C", 0.0, 0.3333, 0.37], ["H", 0.1667, 0.6667, 0.3463], ["H", 0.3333, 0.0, 0.3463], ["H", 0.1667, 0.1667, 0.3463], ["H", 0.3333, 0.5, 0.3463], ["H", 0.5, 0.8333, 0.3463], ["H", 0.5, 0.3333, 0.3463], ["H", 0.6667, 0.6667, 0.3463], ["H", 0.8333, 0.0, 0.3463], ["H", 0.6667, 0.1667, 0.3463], ["H", 0.8333, 0.5, 0.3463], ["H", 0.0, 0.8333, 0.3463], ["H", 0.0, 0.3333, 0.3463], ["Si", 0.0007, 0.5025, 0.9986], ["Si", 0.1661, 0.8336, 0.9986], ["Si", 0.9997, 0.0028, 0.999], ["Si", 0.1699, 0.3391, 0.9973], ["Si", 0.3368, 0.6706, 0.0003], ["Si", 0.3334, 0.1679, 0.0], ["Si", 0.5056, 0.5036, 0.0005], ["Si", 0.6676, 0.8354, 0.9991], ["Si", 0.5017, 0.0032, 0.0007], ["Si", 0.666, 0.3347, 0.0011], ["Si", 0.8341, 0.6698, 1.0], ["Si", 0.8311, 0.1703, 0.9996], ["C", 0.167, 0.6683, 0.0131], ["C", 0.332, 0.9999, 0.0134], ["C", 0.1667, 0.1696, 0.0127], ["C", 0.3358, 0.5027, 0.0133], ["C", 0.5014, 0.8365, 0.0142], ["C", 0.4994, 0.3335, 0.0143], ["C", 0.6695, 0.67, 0.0144], ["C", 0.8348, 0.0038, 0.0133], ["C", 0.6664, 0.1691, 0.0146], ["C", 0.8345, 0.5023, 0.0135], ["C", 0.0016, 0.8368, 0.013], ["C", 0.0016, 0.3367, 0.0128], ["Si", 0.1666, 0.6669, 0.0553], ["Si", 0.3327, 0.9996, 0.0555], ["Si", 0.1663, 0.1673, 0.0551], ["Si", 0.3335, 0.5002, 0.0553], ["Si", 0.5003, 0.8337, 0.0557], ["Si", 0.4996, 0.3332, 0.0559], ["Si", 0.6672, 0.6674, 0.0558], ["Si", 0.8339, 0.0008, 0.0553], ["Si", 0.6667, 0.1669, 0.0561], ["Si", 0.8337, 0.5004, 0.0556], ["Si", 0.0004, 0.8342, 0.0554], ["Si", 0.0006, 0.3341, 0.055], ["C", 0.1667, 0.5, 0.0696], ["C", 0.3333, 0.8333, 0.0696], ["C", 0.1667, 1.0, 0.0696], ["C", 0.3333, 0.3333, 0.0696], ["C", 0.5, 0.6667, 0.0696], ["C", 0.5, 0.1667, 0.0696], ["C", 0.6667, 0.5, 0.0696], ["C", 0.8333, 0.8333, 0.0696], ["C", 0.6667, 1.0, 0.0696], ["C", 0.8333, 0.3333, 0.0696], ["C", 0.0, 0.6667, 0.0696], ["C", 0.0, 0.1667, 0.0696], ["Si", 0.1667, 0.5, 0.1115], ["Si", 0.3333, 0.8333, 0.1115], ["Si", 0.1667, 1.0, 0.1115], ["Si", 0.3333, 0.3333, 0.1115], ["Si", 0.5, 0.6667, 0.1115], ["Si", 0.5, 0.1667, 0.1115], ["Si", 0.6667, 0.5, 0.1115], ["Si", 0.8333, 0.8333, 0.1115], ["Si", 0.6667, 1.0, 0.1115], ["Si", 0.8333, 0.3333, 0.1115], ["Si", 0.0, 0.6667, 0.1115], ["Si", 0.0, 0.1667, 0.1115], ["C", 0.1667, 0.6667, 0.1255], ["C", 0.3333, 0.0, 0.1255], ["C", 0.1667, 0.1667, 0.1255], ["C", 0.3333, 0.5, 0.1255], ["C", 0.5, 0.8333, 0.1255], ["C", 0.5, 0.3333, 0.1255], ["C", 0.6667, 0.6667, 0.1255], ["C", 0.8333, 0.0, 0.1255], ["C", 0.6667, 0.1667, 0.1255], ["C", 0.8333, 0.5, 0.1255], ["C", 0.0, 0.8333, 0.1255], ["C", 0.0, 0.3333, 0.1255], ["Si", 0.1667, 0.6667, 0.1673], ["Si", 0.3333, 0.0, 0.1673], ["Si", 0.1667, 0.1667, 0.1673], ["Si", 0.3333, 0.5, 0.1673], ["Si", 0.5, 0.8333, 0.1673], ["Si", 0.5, 0.3333, 0.1673], ["Si", 0.6667, 0.6667, 0.1673], ["Si", 0.8333, 0.0, 0.1673], ["Si", 0.6667, 0.1667, 0.1673], ["Si", 0.8333, 0.5, 0.1673], ["Si", 0.0, 0.8333, 0.1673], ["Si", 0.0, 0.3333, 0.1673], ["C", 1.0, 0.5, 0.1811], ["C", 0.1667, 0.8333, 0.1811], ["C", 0.0, 0.0, 0.1811], ["C", 0.1667, 0.3333, 0.1811], ["C", 0.3333, 0.6667, 0.1811], ["C", 0.3333, 0.1667, 0.1811], ["C", 0.5, 0.5, 0.1811], ["C", 0.6667, 0.8333, 0.1811], ["C", 0.5, 1.0, 0.1811], ["C", 0.6667, 0.3333, 0.1811], ["C", 0.8333, 0.6667, 0.1811], ["C", 0.8333, 0.1667, 0.1811], ["Si", 1.0, 0.5, 0.2231], ["Si", 0.1667, 0.8333, 0.2231], ["Si", 0.0, 0.0, 0.2231], ["Si", 0.1667, 0.3333, 0.2231], ["Si", 0.3333, 0.6667, 0.2231], ["Si", 0.3333, 0.1667, 0.2231], ["Si", 0.5, 0.5, 0.2231], ["Si", 0.6667, 0.8333, 0.2231], ["Si", 0.5, 1.0, 0.2231], ["Si", 0.6667, 0.3333, 0.2231], ["Si", 0.8333, 0.6667, 0.2231], ["Si", 0.8333, 0.1667, 0.2231], ["C", 0.1667, 0.6667, 0.2371], ["C", 0.3333, 0.0, 0.2371], ["C", 0.1667, 0.1667, 0.2371], ["C", 0.3333, 0.5, 0.2371], ["C", 0.5, 0.8333, 0.2371], ["C", 0.5, 0.3333, 0.2371], ["C", 0.6667, 0.6667, 0.2371], ["C", 0.8333, 0.0, 0.2371], ["C", 0.6667, 0.1667, 0.2371], ["C", 0.8333, 0.5, 0.2371], ["C", 0.0, 0.8333, 0.2371], ["C", 0.0, 0.3333, 0.2371], ["H", 0.1667, 0.6667, 0.2608], ["H", 0.3333, 0.0, 0.2608], ["H", 0.1667, 0.1667, 0.2608], ["H", 0.3333, 0.5, 0.2608], ["H", 0.5, 0.8333, 0.2608], ["H", 0.5, 0.3333, 0.2608], ["H", 0.6667, 0.6667, 0.2608], ["H", 0.8333, 0.0, 0.2608], ["H", 0.6667, 0.1667, 0.2608], ["H", 0.8333, 0.5, 0.2608], ["H", 0.0, 0.8333, 0.2608], ["H", 0.0, 0.3333, 0.2608], ["N", 0.745, 0.7449, 0.7424], ["O", 0.682, 0.8936, 0.898], ["Y", 0.2198, 0.2183, 0.7422], ["Y", 0.1828, 0.7207, 0.6759], ["O", 0.9761, 0.7303, 0.6937], ["Y", 0.9584, 0.7476, 0.7425], ["O", 0.6924, 0.2979, 0.9003], ["O", 0.9934, 0.5731, 0.8989], ["N", 0.1301, 0.483, 0.7986], ["N", 0.6131, 0.4834, 0.7893], ["O", 0.4633, 0.8624, 0.847], ["Y", 0.8364, 0.4942, 0.7976], ["O", 0.1501, 0.9679, 0.7516], ["O", 0.8218, 0.1621, 0.6436], ["Y", 0.3667, 0.4964, 0.6739], ["O", 0.0003, 0.5142, 0.9617], ["O", 0.6775, 0.8469, 0.6433], ["O", 0.4791, 0.2122, 0.7441], ["O", 0.9255, 0.3641, 0.7013], ["O", 0.6566, 0.3891, 0.7037], ["Y", 0.4771, 0.7253, 0.7406], ["Y", 0.9838, 0.1834, 0.9373], ["O", 0.3394, 0.6781, 0.9636], ["Y", 0.8217, 0.9985, 0.74], ["Y", 0.8098, 0.4986, 0.9332], ["O", 0.2621, 0.7124, 0.7268], ["N", 0.3592, 0.477, 0.7439], ["O", 0.2734, 0.2274, 0.792], ["Y", 0.3655, 0.48, 0.7971], ["O", 0.7642, 0.7925, 0.845], ["Y", 0.5334, 0.7061, 0.868], ["O", 0.3346, 0.1617, 0.9633], ["O", 0.5066, 0.4883, 0.6438], ["O", 0.5063, 0.0135, 0.9642], ["O", 0.6665, 0.3342, 0.643], ["Y", 0.5826, 0.4885, 0.7393], ["Y", 0.7283, 0.263, 0.7352], ["O", 0.0186, 0.5252, 0.6445], ["O", 0.3398, 0.9375, 0.9127], ["O", 0.7985, 0.9909, 0.7897], ["Y", 0.4815, 0.2077, 0.6739], ["O", 0.0011, 0.0026, 0.9611], ["Y", 0.9238, 0.7103, 0.8674], ["Y", 0.2198, 0.2663, 0.866], ["O", 0.8084, 0.1588, 0.8404], ["N", 0.6117, 0.0041, 0.7254], ["Y", 0.838, 0.4888, 0.6726], ["Y", 0.7942, 0.798, 0.9305], ["Y", 0.519, 0.8549, 0.935], ["Y", 0.1273, 0.967, 0.8051], ["Y", 0.5802, 0.3955, 0.8702], ["Y", 0.1774, 0.6612, 0.9317], ["Y", 0.7875, 0.786, 0.6772], ["Y", 0.1015, 0.474, 0.7465], ["Y", 0.3644, 0.9871, 0.865], ["O", 0.5208, 0.5026, 0.9647], ["Y", 0.7207, 0.7454, 0.7955], ["N", 0.012, 0.2284, 0.7504], ["Y", 0.9793, 0.2172, 0.6758], ["N", 0.6678, 0.837, 0.9621], ["O", 0.326, 0.9708, 0.6916], ["N", 0.1611, 0.8431, 0.8415], ["O", 0.375, 0.64, 0.9063], ["O", 0.9069, 0.5153, 0.751], ["O", 0.8213, 0.6582, 0.6434], ["N", 0.7123, 0.5984, 0.899], ["O", 0.5044, 0.0307, 0.6432], ["O", 0.3173, 0.1579, 0.6416], ["Y", 0.2771, 0.7374, 0.8129], ["O", 0.6624, 0.333, 0.9645], ["O", 0.8391, 0.6718, 0.9634], ["O", 0.1598, 0.8493, 0.6423], ["O", 0.4123, 0.4675, 0.8504], ["O", 0.1645, 0.3414, 0.6455], ["O", 0.9871, 0.998, 0.6427], ["O", 0.5522, 0.6991, 0.6946], ["O", 0.0195, 0.2505, 0.8884], ["O", 0.9885, 0.934, 0.8985], ["Y", 0.5099, 0.1764, 0.9339], ["O", 0.0601, 0.1049, 0.8339], ["Y", 0.879, 0.35, 0.8718], ["Y", 0.3667, 0.9712, 0.7392], ["N", 0.353, 0.2388, 0.9007], ["O", 0.4916, 0.1917, 0.8416], ["O", 0.9376, 0.7457, 0.7936], ["Y", 0.6143, 0.0061, 0.808], ["Y", 0.176, 0.0042, 0.931], ["Y", 0.5423, 0.8938, 0.6726], ["O", 0.3838, 0.9665, 0.7908], ["O", 0.9394, 0.0064, 0.6984], ["O", 0.8235, 0.1775, 0.9635], ["N", 0.3439, 0.6848, 0.6505], ["Y", 0.9809, 0.2221, 0.8007], ["O", 0.7138, 0.2443, 0.786], ["Y", 0.3712, 0.4477, 0.932], ["O", 0.2809, 0.239, 0.6947], ["Y", 0.4879, 0.2345, 0.7941], ["Y", 0.8662, 0.0093, 0.8655], ["Y", 0.1435, 0.0082, 0.6744], ["N", 0.4879, 0.7312, 0.7932], ["N", 0.1737, 0.3429, 0.959], ["O", 0.1612, 0.8293, 0.9614], ["O", 0.8156, 0.4868, 0.8466]]}, "structure_after_r2scan": {"lattice_angstrom": [[9.228, 5.328, 0.0], [-9.228, 5.328, 0.0], [0.0, 0.0, 45.144]], "sites_fractional": [["Si", 0.0044, 0.5038, 0.6072], ["Si", 0.1643, 0.8348, 0.6063], ["Si", 0.9981, 0.0023, 0.606], ["Si", 0.1646, 0.3343, 0.6072], ["Si", 0.3346, 0.6686, 0.6109], ["Si", 0.3303, 0.1657, 0.6066], ["Si", 0.5018, 0.4985, 0.6077], ["Si", 0.6706, 0.8346, 0.6072], ["Si", 0.5007, 0.003, 0.6067], ["Si", 0.6657, 0.3317, 0.606], ["Si", 0.8315, 0.6631, 0.6073], ["Si", 0.8307, 0.1672, 0.6074], ["C", 0.1699, 0.6696, 0.5938], ["C", 0.3327, 0.0003, 0.593], ["C", 0.1661, 0.1685, 0.593], ["C", 0.3342, 0.5017, 0.5948], ["C", 0.5012, 0.8341, 0.5949], ["C", 0.4989, 0.3321, 0.5931], ["C", 0.6666, 0.6662, 0.5935], ["C", 0.8323, 0.0016, 0.5928], ["C", 0.666, 0.1668, 0.5925], ["C", 0.8344, 0.499, 0.5933], ["C", 0.9969, 0.833, 0.5932], ["C", 0.999, 0.3345, 0.5935], ["Si", 0.1678, 0.6671, 0.5517], ["Si", 0.3333, 0.0, 0.5512], ["Si", 0.1667, 0.1672, 0.5512], ["Si", 0.3335, 0.5008, 0.5521], ["Si", 0.4997, 0.8329, 0.552], ["Si", 0.4995, 0.333, 0.5513], ["Si", 0.6666, 0.6666, 0.5515], ["Si", 0.8329, 0.0002, 0.5512], ["Si", 0.6667, 0.1665, 0.5511], ["Si", 0.8337, 0.4997, 0.5514], ["Si", 0.999, 0.8329, 0.5513], ["Si", 0.9996, 0.3334, 0.5515], ["C", 0.1667, 0.5, 0.5374], ["C", 0.3333, 0.8333, 0.5374], ["C", 0.1667, 1.0, 0.5374], ["C", 0.3333, 0.3333, 0.5374], ["C", 0.5, 0.6667, 0.5374], ["C", 0.5, 0.1667, 0.5374], ["C", 0.6667, 0.5, 0.5374], ["C", 0.8333, 0.8333, 0.5374], ["C", 0.6667, 1.0, 0.5374], ["C", 0.8333, 0.3333, 0.5374], ["C", 0.0, 0.6667, 0.5374], ["C", 0.0, 0.1667, 0.5374], ["Si", 0.1667, 0.5, 0.4955], ["Si", 0.3333, 0.8333, 0.4955], ["Si", 0.1667, 1.0, 0.4955], ["Si", 0.3333, 0.3333, 0.4955], ["Si", 0.5, 0.6667, 0.4955], ["Si", 0.5, 0.1667, 0.4955], ["Si", 0.6667, 0.5, 0.4955], ["Si", 0.8333, 0.8333, 0.4955], ["Si", 0.6667, 1.0, 0.4955], ["Si", 0.8333, 0.3333, 0.4955], ["Si", 0.0, 0.6667, 0.4955], ["Si", 0.0, 0.1667, 0.4955], ["C", 0.1667, 0.6667, 0.4815], ["C", 0.3333, 0.0, 0.4815], ["C", 0.1667, 0.1667, 0.4815], ["C", 0.3333, 0.5, 0.4815], ["C", 0.5, 0.8333, 0.4815], ["C", 0.5, 0.3333, 0.4815], ["C", 0.6667, 0.6667, 0.4815], ["C", 0.8333, 0.0, 0.4815], ["C", 0.6667, 0.1667, 0.4815], ["C", 0.8333, 0.5, 0.4815], ["C", 0.0, 0.8333, 0.4815], ["C", 0.0, 0.3333, 0.4815], ["Si", 0.1667, 0.6667, 0.4397], ["Si", 0.3333, 0.0, 0.4397], ["Si", 0.1667, 0.1667, 0.4397], ["Si", 0.3333, 0.5, 0.4397], ["Si", 0.5, 0.8333, 0.4397], ["Si", 0.5, 0.3333, 0.4397], ["Si", 0.6667, 0.6667, 0.4397], ["Si", 0.8333, 0.0, 0.4397], ["Si", 0.6667, 0.1667, 0.4397], ["Si", 0.8333, 0.5, 0.4397], ["Si", 0.0, 0.8333, 0.4397], ["Si", 0.0, 0.3333, 0.4397], ["C", 1.0, 0.5, 0.4259], ["C", 0.1667, 0.8333, 0.4259], ["C", 0.0, 0.0, 0.4259], ["C", 0.1667, 0.3333, 0.4259], ["C", 0.3333, 0.6667, 0.4259], ["C", 0.3333, 0.1667, 0.4259], ["C", 0.5, 0.5, 0.4259], ["C", 0.6667, 0.8333, 0.4259], ["C", 0.5, 1.0, 0.4259], ["C", 0.6667, 0.3333, 0.4259], ["C", 0.8333, 0.6667, 0.4259], ["C", 0.8333, 0.1667, 0.4259], ["Si", 1.0, 0.5, 0.3839], ["Si", 0.1667, 0.8333, 0.3839], ["Si", 0.0, 0.0, 0.3839], ["Si", 0.1667, 0.3333, 0.3839], ["Si", 0.3333, 0.6667, 0.3839], ["Si", 0.3333, 0.1667, 0.3839], ["Si", 0.5, 0.5, 0.3839], ["Si", 0.6667, 0.8333, 0.3839], ["Si", 0.5, 1.0, 0.3839], ["Si", 0.6667, 0.3333, 0.3839], ["Si", 0.8333, 0.6667, 0.3839], ["Si", 0.8333, 0.1667, 0.3839], ["C", 0.1667, 0.6667, 0.37], ["C", 0.3333, 0.0, 0.37], ["C", 0.1667, 0.1667, 0.37], ["C", 0.3333, 0.5, 0.37], ["C", 0.5, 0.8333, 0.37], ["C", 0.5, 0.3333, 0.37], ["C", 0.6667, 0.6667, 0.37], ["C", 0.8333, 0.0, 0.37], ["C", 0.6667, 0.1667, 0.37], ["C", 0.8333, 0.5, 0.37], ["C", 0.0, 0.8333, 0.37], ["C", 0.0, 0.3333, 0.37], ["H", 0.1667, 0.6667, 0.3463], ["H", 0.3333, 0.0, 0.3463], ["H", 0.1667, 0.1667, 0.3463], ["H", 0.3333, 0.5, 0.3463], ["H", 0.5, 0.8333, 0.3463], ["H", 0.5, 0.3333, 0.3463], ["H", 0.6667, 0.6667, 0.3463], ["H", 0.8333, 0.0, 0.3463], ["H", 0.6667, 0.1667, 0.3463], ["H", 0.8333, 0.5, 0.3463], ["H", 0.0, 0.8333, 0.3463], ["H", 0.0, 0.3333, 0.3463], ["Si", 0.9994, 0.4986, 0.9993], ["Si", 0.1649, 0.829, 0.9992], ["Si", 0.9986, 0.998, 0.9993], ["Si", 0.1678, 0.3345, 0.9974], ["Si", 0.3354, 0.6671, 0.0006], ["Si", 0.3319, 0.1635, 0.0003], ["Si", 0.5033, 0.5005, 0.0002], ["Si", 0.6681, 0.8328, 0.9992], ["Si", 0.5002, 0.9981, 0.001], ["Si", 0.663, 0.3299, 0.0014], ["Si", 0.8325, 0.6638, 0.0002], ["Si", 0.8301, 0.168, 0.9998], ["C", 0.166, 0.6647, 0.0135], ["C", 0.3313, 0.9964, 0.0136], ["C", 0.1655, 0.1657, 0.0127], ["C", 0.3342, 0.4993, 0.0132], ["C", 0.501, 0.8328, 0.0143], ["C", 0.4976, 0.3309, 0.0142], ["C", 0.6685, 0.6664, 0.0141], ["C", 0.8346, 0.0016, 0.0132], ["C", 0.6648, 0.1653, 0.0146], ["C", 0.8325, 0.4974, 0.0136], ["C", 0.9997, 0.8322, 0.013], ["C", 0.0006, 0.3335, 0.013], ["Si", 0.1664, 0.6662, 0.0555], ["Si", 0.3326, 0.9989, 0.0556], ["Si", 0.1661, 0.1667, 0.0551], ["Si", 0.3331, 0.4995, 0.0553], ["Si", 0.5003, 0.8331, 0.0558], ["Si", 0.4993, 0.3328, 0.0559], ["Si", 0.667, 0.6668, 0.0557], ["Si", 0.8338, 0.0004, 0.0553], ["Si", 0.6664, 0.1663, 0.0561], ["Si", 0.8332, 0.4994, 0.0557], ["Si", 0.9999, 0.8334, 0.0554], ["Si", 0.0005, 0.3335, 0.0551], ["C", 0.1667, 0.5, 0.0696], ["C", 0.3333, 0.8333, 0.0696], ["C", 0.1667, 1.0, 0.0696], ["C", 0.3333, 0.3333, 0.0696], ["C", 0.5, 0.6667, 0.0696], ["C", 0.5, 0.1667, 0.0696], ["C", 0.6667, 0.5, 0.0696], ["C", 0.8333, 0.8333, 0.0696], ["C", 0.6667, 1.0, 0.0696], ["C", 0.8333, 0.3333, 0.0696], ["C", 0.0, 0.6667, 0.0696], ["C", 0.0, 0.1667, 0.0696], ["Si", 0.1667, 0.5, 0.1115], ["Si", 0.3333, 0.8333, 0.1115], ["Si", 0.1667, 1.0, 0.1115], ["Si", 0.3333, 0.3333, 0.1115], ["Si", 0.5, 0.6667, 0.1115], ["Si", 0.5, 0.1667, 0.1115], ["Si", 0.6667, 0.5, 0.1115], ["Si", 0.8333, 0.8333, 0.1115], ["Si", 0.6667, 1.0, 0.1115], ["Si", 0.8333, 0.3333, 0.1115], ["Si", 0.0, 0.6667, 0.1115], ["Si", 0.0, 0.1667, 0.1115], ["C", 0.1667, 0.6667, 0.1255], ["C", 0.3333, 0.0, 0.1255], ["C", 0.1667, 0.1667, 0.1255], ["C", 0.3333, 0.5, 0.1255], ["C", 0.5, 0.8333, 0.1255], ["C", 0.5, 0.3333, 0.1255], ["C", 0.6667, 0.6667, 0.1255], ["C", 0.8333, 0.0, 0.1255], ["C", 0.6667, 0.1667, 0.1255], ["C", 0.8333, 0.5, 0.1255], ["C", 0.0, 0.8333, 0.1255], ["C", 0.0, 0.3333, 0.1255], ["Si", 0.1667, 0.6667, 0.1673], ["Si", 0.3333, 0.0, 0.1673], ["Si", 0.1667, 0.1667, 0.1673], ["Si", 0.3333, 0.5, 0.1673], ["Si", 0.5, 0.8333, 0.1673], ["Si", 0.5, 0.3333, 0.1673], ["Si", 0.6667, 0.6667, 0.1673], ["Si", 0.8333, 0.0, 0.1673], ["Si", 0.6667, 0.1667, 0.1673], ["Si", 0.8333, 0.5, 0.1673], ["Si", 0.0, 0.8333, 0.1673], ["Si", 0.0, 0.3333, 0.1673], ["C", 1.0, 0.5, 0.1811], ["C", 0.1667, 0.8333, 0.1811], ["C", 0.0, 0.0, 0.1811], ["C", 0.1667, 0.3333, 0.1811], ["C", 0.3333, 0.6667, 0.1811], ["C", 0.3333, 0.1667, 0.1811], ["C", 0.5, 0.5, 0.1811], ["C", 0.6667, 0.8333, 0.1811], ["C", 0.5, 1.0, 0.1811], ["C", 0.6667, 0.3333, 0.1811], ["C", 0.8333, 0.6667, 0.1811], ["C", 0.8333, 0.1667, 0.1811], ["Si", 1.0, 0.5, 0.2231], ["Si", 0.1667, 0.8333, 0.2231], ["Si", 0.0, 0.0, 0.2231], ["Si", 0.1667, 0.3333, 0.2231], ["Si", 0.3333, 0.6667, 0.2231], ["Si", 0.3333, 0.1667, 0.2231], ["Si", 0.5, 0.5, 0.2231], ["Si", 0.6667, 0.8333, 0.2231], ["Si", 0.5, 1.0, 0.2231], ["Si", 0.6667, 0.3333, 0.2231], ["Si", 0.8333, 0.6667, 0.2231], ["Si", 0.8333, 0.1667, 0.2231], ["C", 0.1667, 0.6667, 0.2371], ["C", 0.3333, 0.0, 0.2371], ["C", 0.1667, 0.1667, 0.2371], ["C", 0.3333, 0.5, 0.2371], ["C", 0.5, 0.8333, 0.2371], ["C", 0.5, 0.3333, 0.2371], ["C", 0.6667, 0.6667, 0.2371], ["C", 0.8333, 0.0, 0.2371], ["C", 0.6667, 0.1667, 0.2371], ["C", 0.8333, 0.5, 0.2371], ["C", 0.0, 0.8333, 0.2371], ["C", 0.0, 0.3333, 0.2371], ["H", 0.1667, 0.6667, 0.2608], ["H", 0.3333, 0.0, 0.2608], ["H", 0.1667, 0.1667, 0.2608], ["H", 0.3333, 0.5, 0.2608], ["H", 0.5, 0.8333, 0.2608], ["H", 0.5, 0.3333, 0.2608], ["H", 0.6667, 0.6667, 0.2608], ["H", 0.8333, 0.0, 0.2608], ["H", 0.6667, 0.1667, 0.2608], ["H", 0.8333, 0.5, 0.2608], ["H", 0.0, 0.8333, 0.2608], ["H", 0.0, 0.3333, 0.2608], ["N", 0.7299, 0.7054, 0.7422], ["O", 0.6798, 0.8712, 0.898], ["Y", 0.2035, 0.1894, 0.7422], ["Y", 0.1741, 0.7048, 0.6753], ["O", 0.9612, 0.6864, 0.6949], ["Y", 0.9451, 0.7093, 0.7431], ["O", 0.6848, 0.2687, 0.8997], ["O", 0.9849, 0.5435, 0.8988], ["N", 0.1355, 0.4536, 0.7993], ["N", 0.5949, 0.4469, 0.7894], ["O", 0.4627, 0.8446, 0.846], ["Y", 0.8128, 0.4545, 0.7984], ["O", 0.1289, 0.9324, 0.7524], ["O", 0.8261, 0.1671, 0.6436], ["Y", 0.3482, 0.4738, 0.6724], ["O", 0.9986, 0.5072, 0.9623], ["O", 0.6815, 0.8365, 0.6441], ["O", 0.4231, 0.185, 0.7454], ["O", 0.9382, 0.3502, 0.7014], ["O", 0.651, 0.3409, 0.7055], ["Y", 0.4681, 0.6966, 0.7407], ["Y", 0.9782, 0.17, 0.9379], ["O", 0.3379, 0.6747, 0.9641], ["Y", 0.8126, 0.9636, 0.7398], ["Y", 0.8076, 0.4788, 0.9341], ["O", 0.2562, 0.6929, 0.728], ["N", 0.347, 0.4485, 0.7442], ["O", 0.2382, 0.2054, 0.7931], ["Y", 0.3585, 0.4562, 0.7981], ["O", 0.7547, 0.7608, 0.8452], ["Y", 0.5321, 0.6807, 0.8695], ["O", 0.3315, 0.1531, 0.9636], ["O", 0.5071, 0.4913, 0.6441], ["O", 0.5032, 0.0011, 0.9644], ["O", 0.6608, 0.3239, 0.6425], ["Y", 0.5643, 0.4462, 0.7396], ["Y", 0.7486, 0.2385, 0.7354], ["O", 0.0169, 0.5188, 0.6438], ["O", 0.3289, 0.9084, 0.9131], ["O", 0.7972, 0.9568, 0.7896], ["Y", 0.489, 0.1725, 0.6719], ["O", 0.9995, 0.994, 0.9612], ["Y", 0.9166, 0.682, 0.8682], ["Y", 0.2323, 0.2246, 0.863], ["O", 0.8086, 0.1334, 0.8386], ["N", 0.606, 0.9789, 0.726], ["Y", 0.8367, 0.4595, 0.6727], ["Y", 0.7856, 0.7756, 0.9314], ["Y", 0.5171, 0.8417, 0.935], ["Y", 0.1164, 0.9242, 0.8062], ["Y", 0.5764, 0.3729, 0.8714], ["Y", 0.1759, 0.6489, 0.9324], ["Y", 0.7637, 0.7428, 0.6785], ["Y", 0.1008, 0.4488, 0.747], ["Y", 0.3487, 0.9516, 0.8657], ["O", 0.5149, 0.5001, 0.9643], ["Y", 0.7113, 0.7138, 0.7959], ["N", 0.9867, 0.1991, 0.7508], ["Y", 0.9837, 0.1902, 0.6748], ["N", 0.6719, 0.8347, 0.962], ["O", 0.3134, 0.9539, 0.6925], ["N", 0.1493, 0.7979, 0.8422], ["O", 0.3749, 0.6231, 0.9068], ["O", 0.9002, 0.4779, 0.7533], ["O", 0.8229, 0.6461, 0.6435], ["N", 0.6977, 0.5695, 0.8996], ["O", 0.506, 0.0139, 0.6434], ["O", 0.3235, 0.1567, 0.6433], ["Y", 0.2725, 0.7092, 0.8137], ["O", 0.6544, 0.3223, 0.9647], ["O", 0.8367, 0.6569, 0.9635], ["O", 0.1566, 0.8404, 0.6426], ["O", 0.4108, 0.446, 0.8509], ["O", 0.159, 0.3361, 0.6438], ["O", 0.9972, 0.0111, 0.6422], ["O", 0.5355, 0.6735, 0.6946], ["O", 0.0126, 0.2145, 0.8876], ["O", 0.9815, 0.8919, 0.8983], ["Y", 0.5038, 0.1602, 0.9348], ["O", 0.0487, 0.0517, 0.8351], ["Y", 0.8765, 0.3224, 0.8724], ["Y", 0.3528, 0.9462, 0.7397], ["N", 0.3483, 0.2147, 0.9024], ["O", 0.402, 0.1565, 0.8423], ["O", 0.9225, 0.7058, 0.7941], ["Y", 0.6137, 0.9778, 0.8066], ["Y", 0.1704, 0.9874, 0.932], ["Y", 0.5359, 0.8657, 0.6722], ["O", 0.3636, 0.937, 0.7909], ["O", 0.9168, 0.9612, 0.6977], ["O", 0.8239, 0.1768, 0.9636], ["N", 0.3391, 0.6733, 0.65], ["Y", 0.9934, 0.1886, 0.8014], ["O", 0.6773, 0.2066, 0.7858], ["Y", 0.3627, 0.4242, 0.9317], ["O", 0.2091, 0.2164, 0.6937], ["Y", 0.459, 0.1996, 0.7945], ["Y", 0.8646, 0.9829, 0.8661], ["Y", 0.1332, 0.9924, 0.674], ["N", 0.4846, 0.7085, 0.793], ["N", 0.1681, 0.3337, 0.959], ["O", 0.1592, 0.8202, 0.9622], ["O", 0.7984, 0.4492, 0.8471]]}, "definitions": "The barrier for holes is the channel's valence edge less the insulator's, and that for electrons is the insulator's conduction edge less the channel's. By our own rule, the glass's valence edge passes over one filled level for every 20 anions, which in oxides usually puts it 0.2 to 0.7 eV under the highest, and with nitrogen can put it further. Its conduction edge passes over up to as many empty levels that are spread over fewer than ten atoms.", "run_times": ["r²SCAN and HSE06 on the channel's crystal (8 atoms): 8 s on 16 vCPUs (Intel Xeon).", "melt, quench and vibrations of the glass with PET-MAD, 6 runs (97 atoms): 2,168 to 2,797 s each on 4 vCPUs (AMD EPYC).", "r²SCAN relaxation of the glass in the DFT code, 6 runs (97 atoms): 116 to 589 s each on 16 vCPUs (AMD EPYC, Intel Xeon).", "levels of the glass in the DFT code, once with HSE06 and twice with dielectric-dependent PBE0, 6 runs (97 atoms): 223 to 347 s each on 16 vCPUs (AMD EPYC).", "melt and quench of the insulator on the channel with PET-MAD, 10 runs (271 atoms): 733 to 3,732 s each on 16 vCPUs (AMD EPYC, Intel Xeon).", "r²SCAN relaxation of the stack in the DFT code, 10 runs (367 atoms): 246 to 896 s each on 16 vCPUs (Intel Xeon)."]}